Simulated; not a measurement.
{"molecule": "MoF4Cl", "what": "How chlorotetrafluoromolybdenum ionises, takes up an electron and breaks into ions, in the gas", "formula": "ClF4Mo", "about": "Each species is calculated as one molecule in vacuum, in its lowest form found. Molecules are chosen to fill series, and some have never been made.", "series": ["The ions of MF4Cl, in the gas", "The ions of MoF4X, in the gas", "The ions of MoFₙCl, in the gas", "The ions of MoF₅₋ₙClₙ, in the gas", "The ions of MoF4Clₙ, in the gas", "Ions by the loss of F from MF4Cl, in the gas", "Ions by the loss of F from MoF4X, in the gas", "Ions by the loss of F from MoFₙCl, in the gas", "Ions by the loss of F from MoF₅₋ₙClₙ, in the gas", "Ions by the loss of F from MoF4Clₙ, in the gas", "Ions by the loss of Cl from MF4Cl, in the gas", "Ions by the loss of X from MoF4X, in the gas", "Ions by the loss of Cl from MoFₙCl, in the gas", "Ions by the loss of Cl from MoF₅₋ₙClₙ, in the gas"], "method": {"program": "PySCF 2.15.1, with density fitting. Our own code converges most of its orbitals, by direct minimisation, moves the atoms, and does some of its sums in a faster order.", "structures": "Relaxed in ωB97X-D3(BJ) and def2-TZVP (def2-SVP on C and H past 12 atoms), with core potentials beyond Kr, and with diffuse s and p functions for an anion. Differences of its forces gave the harmonic vibrations. Hirshfeld's charges and spins rest on spherical, spin-restricted Hartree–Fock atoms in their ground configurations, with fractional fillings.", "search": "A neutral's shapes, conformers and spins were searched with the learned potential OrbMol-v2, and then with DFT. Each ion was relaxed in its likely spins, first in def2-SVP, from the neutral's structure, from forms that the potential proposed and, with up to 8 atoms, from stretched and bent ones. It's the lowest form that any start reached, even if its bonds changed. Other isomers weren't searched for, and may lie lower.", "energies": "Differences of single points on those structures, with all electrons and scalar relativity (X2C), in x2c-TZVPPall with diffuse s, p and d functions (on H, x2c-TZVPall with a diffuse s). Each electronic state is the lowest found in ωB97X-D3(BJ), and the other methods start from it. Open shells are unrestricted, and so is a singlet where that was found to lower it. The main method is ωB97M-V, whose VV10 term is added after convergence, and B2GP-PLYP is a double hybrid. Each species has the spin that is lowest in ωB97M-V, unless all three other functionals put another lower. PBE0, and r²SCAN more so, tend to spread a hole or an extra electron too widely, which makes such ions too stable. An anion counts only if it holds its electron, in ωB97M-V and at its own structure, since the energy of one that doesn't depends on the basis.", "CCSD(T)": "On BHandHLYP's determinant of the same state, in x2c-QZVPPall with diffuse s to f functions (on H, x2c-TZVPPall with diffuse s and p). The empty orbitals are cut to the natural ones with fillings over about 10⁻⁴, and MP2 adds the rest. The valence is correlated, with the outer core of groups 1 to 12 and the filled d shell of groups 13 and 14. It isn't extrapolated to a complete basis.", "shared_terms": "Every method's value includes the same spin–orbit shift, from two-component X2C with Boettger's screening, in a split-valence basis, with 30% exact and 70% non-collinear Slater exchange, whose spin part is scaled where a transition metal's spin would otherwise change. In tests that scaling itself lowered a state by up to 0.14 eV (2% of an ionisation energy), and which states had it isn't recorded. The shift can also miss much of a degenerate level's lowering, which matters most in small radicals of heavy metals. Adiabatic values and thresholds are for 0 K, with the same unscaled zero-point energies. Vertical ones have none. An affinity is positive where the anion lies below the neutral.", "neutrals_whose_search_was_refined_in_PBE0-D3(BJ)_in_dft": ["MoF4Cl", "MoF3Cl", "MoF4"]}, "checks_against_measurements": ["On 24 measured vertical ionisation energies of transition metals' compounds (d⁰ and d¹⁰ halides and oxides, metallocenes and two carbonyls), ωB97M-V is off by a mean of 0.22 eV (2.3%), which passes the limit of 5% that was set beforehand, as do its trends. It had no case like this one, so this counts as unchecked.", "On 23 measured adiabatic ionisation energies of transition metals' compounds (small oxides, carbonyls, Cp compounds and three monofluorides), ωB97M-V is off by a mean of 0.22 eV (2.9%), which passes the limit of 5% that was set beforehand, as do its trends. It had no case like this one, so this counts as unchecked.", "On 36 measured adiabatic electron affinities of transition metals' compounds (mostly oxides and carbonyls, with only two halides), ωB97M-V is off by a mean of 0.20 eV (9.8%), which passes the limit of 12% that was set beforehand, as do its trends. It had no case like this one, so this counts as unchecked.", "On 14 measured vertical detachment energies (two thirds of them of metal halides' closed-shell anions), ωB97M-V is off by a mean of 0.13 eV (2.7%), but that is too few to judge. It gave no value for 1 more. Its mean signed error is -2.0%, and its largest is 0.22 eV. Its differences between related molecules are 17% off, and 5 of the 5 that are clearly not zero have the right sign. The other methods' mean errors are PBE0-D3(BJ) 11.1% on 14, r²SCAN-D4 15.0% on 14, B2GP-PLYP-D3(BJ) 5.4% on 14, CCSD(T) 1.2% on 14.", "On 16 measured thresholds of dissociative ionisation (of halomethanes, three hydrides and three carbonyls), ωB97M-V is off by a mean of 0.25 eV (2.1%), which passes the limit of 3% that was set beforehand, as do its trends. It had no case like this one, so this counts as unchecked.", "Vertical affinities and the other thresholds have no check of their own."], "check_of_the_search": "120 of these molecules, of up to 25 atoms, were drawn at random and calculated again from other starts, with twice the search. Of 63 main-group ones, 59 kept their ionisation energies and adiabatic affinity within 0.05 eV (about 0.5% of an ionisation energy), and in 1 a value changed by over 0.2 eV or only one search found the ion. Of 57 with a transition metal, 54 kept their ionisation energies and adiabatic affinity within 0.05 eV (about 0.5% of an ionisation energy), and in none a value changed by over 0.2 eV or only one search found the ion.", "check_in_a_second_code": "Psi4 1.11 repeated ωB97M-V's single points for 56 small molecules drawn at random, from its own first guess and with no search for the electronic state. Of 99 adiabatic ionisation energies and affinities, 88 agree within 0.02 eV (about 0.2% of an ionisation energy, or 1% of an affinity), and 9 differ by over 0.1 eV. In 8 of those Psi4's total energies are the higher, as they would be if it stopped in a higher state. The median difference is 0.3 meV. ", "doubts": ["Some of these results are doubtful; see the notes after them."], "ionisation": {"vertical_ionisation_energy": {"eV": {"ωB97M-V": 10.3, "PBE0-D3(BJ)": 10.09, "r²SCAN-D4": 9.58, "B2GP-PLYP-D3(BJ)": 9.81, "CCSD(T)": 10.02}, "agreement": "They agree on its sign, and span 0.72 eV (7% of ωB97M-V's).", "of_which_eV": {"spin–orbit": 0.01}}, "adiabatic_ionisation_energy": {"eV": {"ωB97M-V": 9.94, "PBE0-D3(BJ)": 9.76, "r²SCAN-D4": 9.38, "B2GP-PLYP-D3(BJ)": 9.62, "CCSD(T)": 9.77}, "agreement": "They agree on its sign, and span 0.56 eV (6% of ωB97M-V's).", "of_which_eV": {"zero-point": 0.04, "spin–orbit": 0.01}}, "the_ion's_relaxation_from_the_neutral's_structure_in_ωB97M-V_eV": -0.4, "the_orbital_that_is_emptied_in_ωB97M-V": {"percent_on": {"Mo 4d": 60, "F 2p": 22, "Cl 3p": 13, "beyond the free atoms' filled and partly filled shells": 5}, "rms_radius_Å": 1.4, "without_that_electron_it_is_a": "singlet"}}, "attachment": {"vertical_electron_affinity": {"eV": {"ωB97M-V": 2.73, "PBE0-D3(BJ)": 2.6, "r²SCAN-D4": 2.23, "B2GP-PLYP-D3(BJ)": 2.59, "CCSD(T)": 2.72}, "agreement": "They agree on its sign, and span 0.50 eV (18% of ωB97M-V's).", "of_which_eV": {"spin–orbit": 0.0}}, "adiabatic_electron_affinity": {"eV": {"ωB97M-V": 3.7, "PBE0-D3(BJ)": 3.5, "r²SCAN-D4": 3.23, "B2GP-PLYP-D3(BJ)": 3.53, "CCSD(T)": 3.66}, "agreement": "They agree on its sign, and span 0.47 eV (13% of ωB97M-V's).", "of_which_eV": {"zero-point": 0.04, "spin–orbit": 0.0}}, "anion's_vertical_detachment_energy": {"eV": {"ωB97M-V": 4.26, "PBE0-D3(BJ)": 4.04, "r²SCAN-D4": 3.61, "B2GP-PLYP-D3(BJ)": 4.01, "CCSD(T)": 4.17}, "agreement": "They agree on its sign, and span 0.65 eV (15% of ωB97M-V's).", "of_which_eV": {"spin–orbit": -0.05}}, "the_ion's_relaxation_from_the_neutral's_structure_in_ωB97M-V_eV": -0.94, "the_extra_electron's_orbital_in_the_relaxed_anion_in_ωB97M-V": {"percent_on": {"Mo 4d": 65, "F 2p": 18, "Cl 3p": 11, "beyond the free atoms' filled and partly filled shells": 6}, "rms_radius_Å": 1.4, "without_that_electron_it_is_a": "doublet"}}, "breaking": {"a_threshold_is": "The least energy that an electron has to bring, for two parts at rest in their lowest forms. An ion can appear later than that, since no barrier or rate of breaking is calculated, and attachment happens only at the molecule's resonances, which aren't calculated either. A negative threshold means that the step gives out energy. To break a bond into neutrals or an ion pair, an electron usually has to excite the molecule first, which can take several eV more than the energy given. Only the breaks that are listed were calculated, and another, such as one within a ligand or the loss of H2 or HX, may need less.", "breaks": [{"parts": [{"species": "MoF3Cl", "name": "chlorotrifluoromolybdenum", "spins": {"MoF3Cl": "triplet", "MoF3Cl⁺": "doublet", "MoF3Cl⁻": "quartet"}, "in_ωB97M-V_eV": {"adiabatic ionisation energy": 9.41, "adiabatic electron affinity": 2.52}}, {"species": "F", "name": "fluorine atom", "spins": {"F": "doublet", "F⁺": "triplet", "F⁻": "singlet"}, "in_ωB97M-V_eV": {"adiabatic ionisation energy": 17.43, "adiabatic electron affinity": 3.34}}], "thresholds": [{"bond dissociation energy at 0 K": "MoF4Cl → MoF3Cl + F", "eV": {"ωB97M-V": 3.79, "PBE0-D3(BJ)": 3.77, "r²SCAN-D4": 4.19, "B2GP-PLYP-D3(BJ)": 3.89, "CCSD(T)": 3.89}, "agreement": "They agree on its sign, and span 0.42 eV (11% of ωB97M-V's).", "of_which_eV": {"zero-point": -0.09, "spin–orbit": 0.0}}, {"dissociative ionisation": "e⁻ + MoF4Cl → MoF3Cl⁺ + F + 2 e⁻", "eV": {"ωB97M-V": 13.2, "PBE0-D3(BJ)": 13.07, "r²SCAN-D4": 13.22, "B2GP-PLYP-D3(BJ)": 13.12, "CCSD(T)": 13.21}, "agreement": "They agree on its sign, and span 0.15 eV (1% of ωB97M-V's).", "of_which_eV": {"zero-point": -0.06, "spin–orbit": 0.0}, "dissociation_energy_of_MoF4Cl⁺_into_these_in_ωB97M-V_eV": 3.26}, {"dissociative ionisation": "e⁻ + MoF4Cl → MoF3Cl + F⁺ + 2 e⁻", "eV": {"ωB97M-V": 21.22, "PBE0-D3(BJ)": 21.2, "r²SCAN-D4": 21.71, "B2GP-PLYP-D3(BJ)": 21.26, "CCSD(T)": 21.21}, "agreement": "They agree on its sign, and span 0.51 eV (2% of ωB97M-V's).", "of_which_eV": {"zero-point": -0.09, "spin–orbit": 0.0}, "dissociation_energy_of_MoF4Cl⁺_into_these_in_ωB97M-V_eV": 11.28}, {"dissociative attachment": "e⁻ + MoF4Cl → MoF3Cl⁻ + F", "eV": {"ωB97M-V": 1.28, "PBE0-D3(BJ)": 1.41, "r²SCAN-D4": 1.94, "B2GP-PLYP-D3(BJ)": 1.47, "CCSD(T)": 1.31}, "agreement": "They agree on its sign, and span 0.66 eV (52% of ωB97M-V's).", "of_which_eV": {"zero-point": -0.11, "spin–orbit": 0.0}, "dissociation_energy_of_MoF4Cl⁻_into_these_in_ωB97M-V_eV": 4.97}, {"dissociative attachment": "e⁻ + MoF4Cl → MoF3Cl + F⁻", "eV": {"ωB97M-V": 0.46, "PBE0-D3(BJ)": 0.55, "r²SCAN-D4": 0.9, "B2GP-PLYP-D3(BJ)": 0.54, "CCSD(T)": 0.54}, "agreement": "They agree on its sign, and span 0.44 eV (96% of ωB97M-V's).", "of_which_eV": {"zero-point": -0.09, "spin–orbit": 0.0}, "dissociation_energy_of_MoF4Cl⁻_into_these_in_ωB97M-V_eV": 4.16}, {"ion pair": "e⁻ + MoF4Cl → MoF3Cl⁺ + F⁻ + e⁻", "eV": {"ωB97M-V": 9.87, "PBE0-D3(BJ)": 9.85, "r²SCAN-D4": 9.93, "B2GP-PLYP-D3(BJ)": 9.77, "CCSD(T)": 9.86}, "agreement": "They agree on its sign, and span 0.16 eV (2% of ωB97M-V's).", "of_which_eV": {"zero-point": -0.06, "spin–orbit": 0.0}}]}, {"parts": [{"species": "MoF4", "name": "molybdenum tetrafluoride", "spins": {"MoF4": "triplet", "MoF4⁺": "doublet", "MoF4⁻": "quartet"}, "in_ωB97M-V_eV": {"adiabatic ionisation energy": 9.56, "adiabatic electron affinity": 2.45}}, {"species": "Cl", "name": "chlorine atom", "spins": {"Cl": "doublet", "Cl⁺": "triplet", "Cl⁻": "singlet"}, "in_ωB97M-V_eV": {"adiabatic ionisation energy": 12.99, "adiabatic electron affinity": 3.59}}], "thresholds": [{"bond dissociation energy at 0 K": "MoF4Cl → MoF4 + Cl", "eV": {"ωB97M-V": 2.56, "PBE0-D3(BJ)": 2.65, "r²SCAN-D4": 3.01, "B2GP-PLYP-D3(BJ)": 2.68, "CCSD(T)": 2.65}, "agreement": "They agree on its sign, and span 0.45 eV (18% of ωB97M-V's).", "of_which_eV": {"zero-point": -0.08, "spin–orbit": -0.04}}, {"dissociative ionisation": "e⁻ + MoF4Cl → MoF4⁺ + Cl + 2 e⁻", "eV": {"ωB97M-V": 12.12, "PBE0-D3(BJ)": 12.13, "r²SCAN-D4": 12.2, "B2GP-PLYP-D3(BJ)": 12.14, "CCSD(T)": 12.17}, "agreement": "They agree on its sign, and span 0.08 eV (1% of ωB97M-V's).", "of_which_eV": {"zero-point": -0.04, "spin–orbit": -0.03}, "dissociation_energy_of_MoF4Cl⁺_into_these_in_ωB97M-V_eV": 2.18}, {"dissociative ionisation": "e⁻ + MoF4Cl → MoF4 + Cl⁺ + 2 e⁻", "eV": {"ωB97M-V": 15.55, "PBE0-D3(BJ)": 15.62, "r²SCAN-D4": 16.03, "B2GP-PLYP-D3(BJ)": 15.57, "CCSD(T)": 15.55}, "agreement": "They agree on its sign, and span 0.48 eV (3% of ωB97M-V's).", "of_which_eV": {"zero-point": -0.08, "spin–orbit": -0.01}, "dissociation_energy_of_MoF4Cl⁺_into_these_in_ωB97M-V_eV": 5.6}, {"dissociative attachment": "e⁻ + MoF4Cl → MoF4⁻ + Cl", "eV": {"ωB97M-V": 0.11, "PBE0-D3(BJ)": 0.33, "r²SCAN-D4": 0.78, "B2GP-PLYP-D3(BJ)": 0.28, "CCSD(T)": 0.11}, "agreement": "They agree on its sign, and span 0.67 eV (609% of ωB97M-V's).", "of_which_eV": {"zero-point": -0.1, "spin–orbit": -0.04}, "dissociation_energy_of_MoF4Cl⁻_into_these_in_ωB97M-V_eV": 3.81}, {"dissociative attachment": "e⁻ + MoF4Cl → MoF4 + Cl⁻", "eV": {"ωB97M-V": -1.02, "PBE0-D3(BJ)": -0.87, "r²SCAN-D4": -0.56, "B2GP-PLYP-D3(BJ)": -0.83, "CCSD(T)": -0.88}, "agreement": "They agree on its sign, and span 0.46 eV (45% of ωB97M-V's).", "of_which_eV": {"zero-point": -0.08, "spin–orbit": 0.0}, "dissociation_energy_of_MoF4Cl⁻_into_these_in_ωB97M-V_eV": 2.68}, {"ion pair": "e⁻ + MoF4Cl → MoF4⁺ + Cl⁻ + e⁻", "eV": {"ωB97M-V": 8.54, "PBE0-D3(BJ)": 8.61, "r²SCAN-D4": 8.63, "B2GP-PLYP-D3(BJ)": 8.63, "CCSD(T)": 8.65}, "agreement": "They agree on its sign, and span 0.11 eV (1% of ωB97M-V's).", "of_which_eV": {"zero-point": -0.04, "spin–orbit": 0.01}}]}], "notes": ["In ωB97M-V the lowest dissociative ionisation here is e⁻ + MoF4Cl → MoF4⁺ + Cl + 2 e⁻, at 12.12 eV. It's the lowest in the other methods too.", "In ωB97M-V the lowest dissociative attachment here is e⁻ + MoF4Cl → MoF4 + Cl⁻, at -1.02 eV. It's the lowest in the other methods too."]}, "structures": [{"species": "MoF4Cl", "spin": "doublet", "⟨S²⟩_in_ωB97M-V": 0.75, "in_ωB97X-D3(BJ)": {"parts": [{"part": "Mo", "count": 1, "Hirshfeld_charge_e": 0.98, "Hirshfeld_spin": 0.77}, {"part": "F", "count": 2, "distances_Å": {"Mo–F": 1.798}, "Hirshfeld_charge_e": -0.17, "Hirshfeld_spin": 0.0}, {"part": "F", "count": 2, "distances_Å": {"Mo–F": 1.868}, "Hirshfeld_charge_e": -0.27, "Hirshfeld_spin": 0.08}, {"part": "Cl", "count": 1, "distances_Å": {"Mo–Cl": 2.207}, "Hirshfeld_charge_e": -0.1, "Hirshfeld_spin": 0.06}], "angles_degrees": {"Cl–Mo–F": [91, 92, 114], "F–Mo–F": [89, 132, 177]}, "zero_point_energy_eV": 0.293, "harmonic_wavenumbers_cm⁻¹": "104 149 178 181 251 273 276 471 643 695 750 752", "atoms_Å": "Mo 0.000 0.000 0.000; F -1.322 -0.735 -0.972; F 1.250 -0.844 -1.103; F 0.916 1.537 -0.171; F -1.280 0.899 1.022; Cl 0.617 -1.215 1.737"}}, {"species": "MoF4Cl⁺", "spin": "singlet", "spins_relaxed": ["singlet", "triplet"], "starts_relaxed": {"by the learned potential": 24, "by DFT": 9}, "in_ωB97X-D3(BJ)": {"parts": [{"part": "Mo", "count": 1, "Hirshfeld_charge_e": 1.22}, {"part": "F", "count": 4, "distances_Å": {"Mo–F": 1.781}, "Hirshfeld_charge_e": -0.1}, {"part": "Cl", "count": 1, "distances_Å": {"Mo–Cl": 2.119}, "Hirshfeld_charge_e": 0.19}], "angles_degrees": {"Cl–Mo–F": [106, 107], "F–Mo–F": [85, 147, 148]}, "zero_point_energy_eV": 0.332, "harmonic_wavenumbers_cm⁻¹": "66 182 183 267 275 276 389 561 701 815 818 819", "atoms_Å": "Mo 0.000 0.000 0.000; F -1.317 -0.808 -0.886; F 1.030 -0.499 -1.364; F 1.092 1.402 0.126; F -1.263 1.113 0.580; Cl 0.480 -1.270 1.626"}}, {"species": "MoF4Cl⁻", "spin": "triplet", "⟨S²⟩_in_ωB97M-V": 2.01, "spins_relaxed": ["singlet", "triplet"], "electronic_energies_of_other_low_spins_over_this_one_eV": {"singlet": {"ωB97M-V": 0.38, "PBE0-D3(BJ)": 0.39, "r²SCAN-D4": 0.43, "B2GP-PLYP-D3(BJ)": 0.42, "note": "This is a mixture of spins (⟨S²⟩ is 1.00 in ωB97M-V), so the pure singlet's gap may differ much. It's probably about twice as large."}}, "starts_relaxed": {"by the learned potential": 40, "by DFT": 19}, "in_ωB97X-D3(BJ)": {"parts": [{"part": "Mo", "count": 1, "Hirshfeld_charge_e": 0.72, "Hirshfeld_spin": 1.65}, {"part": "F", "count": 3, "distances_Å": {"Mo–F": 1.865}, "Hirshfeld_charge_e": -0.29, "Hirshfeld_spin": 0.05}, {"part": "F", "count": 1, "distances_Å": {"Mo–F": 1.961}, "Hirshfeld_charge_e": -0.4, "Hirshfeld_spin": 0.1}, {"part": "Cl", "count": 1, "distances_Å": {"Mo–Cl": 2.414}, "Hirshfeld_charge_e": -0.45, "Hirshfeld_spin": 0.09}], "angles_degrees": {"Cl–Mo–F": [91, 180], "F–Mo–F": [89, 120]}, "zero_point_energy_eV": 0.257, "harmonic_wavenumbers_cm⁻¹": "121 122 178 181 215 216 231 319 548 657 678 678", "atoms_Å": "Mo 0.000 0.000 0.000; F -0.632 0.452 -1.695; F -0.884 0.618 1.521; F 1.470 -1.133 0.175; F -1.175 -1.570 -0.010; Cl 1.449 1.931 0.011"}}], "notes_on_the_results": {"doubts": ["CCSD(T) is unsure, since its triples move it by 0.79 eV for the vertical ionisation energy (and over 0.6 eV for 2 thresholds)."]}, "run_times": ["ωB97X-D3(BJ) relaxations of a neutral species, with its vibrations, and its single points in four functionals and with spin–orbit coupling, and its ions at that structure, its Hartree–Fock orbitals and its dipole in small fields, in PySCF (6 atoms): 627 s on 8 vCPUs (AMD EPYC).", "CCSD(T) in a quadruple-zeta basis, in PySCF, 6 runs (6 atoms): 436 to 2,169 s each on 32 vCPUs (AMD EPYC, Intel Xeon).", "search over the ions' shapes, conformers and spins, with the learned potential OrbMol-v2, 3 runs (5 to 6 atoms): 23 to 33 s each on 4 vCPUs (AMD EPYC, Intel Xeon).", "ωB97X-D3(BJ) relaxations of a cation, with its vibrations, and its single points in four functionals and with spin–orbit coupling, in PySCF (6 atoms): 615 s on 8 vCPUs (AMD EPYC).", "ωB97X-D3(BJ) relaxations of an anion, with its vibrations, and its single points in four functionals and with spin–orbit coupling, in PySCF (6 atoms): 1,338 s on 8 vCPUs (Intel Xeon).", "ωB97X-D3(BJ) relaxations of a neutral species, with its vibrations, and its single points in four functionals and with spin–orbit coupling, and its ions at that structure, its Hartree–Fock orbitals and its dipole in small fields, in PySCF, 4 runs (1 to 5 atoms): 14 to 948 s each on 4 vCPUs (AMD EPYC).", "CCSD(T) in a quadruple-zeta basis, in PySCF, 12 runs (5 atoms): 572 to 2,063 s each on 16 vCPUs (AMD EPYC, Intel Xeon).", "ωB97X-D3(BJ) relaxations of a cation, with its vibrations, and its single points in four functionals and with spin–orbit coupling, in PySCF, 4 runs (1 to 5 atoms): 10 to 786 s each on 4 vCPUs (AMD EPYC).", "ωB97X-D3(BJ) relaxations of an anion, with its vibrations, and its single points in four functionals and with spin–orbit coupling, in PySCF, 4 runs (1 to 5 atoms): 13 to 1,984 s each on 4 vCPUs (AMD EPYC).", "CCSD(T) in a quadruple-zeta basis, in PySCF, 6 runs (1 atoms): 6 to 10 s each on 4 vCPUs (AMD EPYC)."]}